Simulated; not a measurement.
{"formula": "LaRu2", "space_group": "Fd-3m", "property": "surface energy and work function", "of": {"face": "(1 0 0)", "terminations": ["2 Ru, with La at 0.96 Å beneath it as cut", "La, with 2 Ru at 0.96 Å beneath it as cut"]}, "method": {"name": "r²SCAN on a slab", "program": "dft", "known_error": "In our r²SCAN tests on four faces of Fe and Ni, work functions were 0.25 to 1.0 eV too low, and Fe's mean surface energy matched measurement; other magnets' are untested."}, "notes": ["Those differ slightly, which adds to the error of any difference between the runs, and can by itself fail a check.", "The slab was started in the crystal's magnetic order, and no other was tried at the face.", "The surface stress is rough: in our test on one face of a metal, it went from 0.8 to 1.9 N/m with the mesh and the thickness.", "The moments are sizes, for each element's outermost atoms, however deep those lie. Each is within a sphere whose radius is about 0.4 of its atom's shortest bond, so a change in that bond at the face changes the value by that alone.", "The slab's two sides differ, so its energy and stress are their means, and any pair of numbers is in the order of the terminations.", "The slab is bare and stoichiometric. A learned potential (PET-OMat) chose its cut and starting positions, from which r²SCAN relaxed it, with its middle held. A reconstruction may have been missed, and no other thickness was tried.", "The remaining notes are on the crystal's structure and ground state.", "A real form can lie above another if it is made at high pressure or temperature. DFT can also misrank two forms, as r²SCAN puts rutile above anatase, and hcp Co above bcc."], "caution": "Some of these results are doubtful; see the notes after them.", "values": {"mean_surface_energy_J_per_m2": 1.55, "work_function_eV": [3.58, 2.37], "mean_tensile_surface_stress_averaged_over_directions_N_per_m": 2.1, "outer_atoms_move_out_from_slab_middle_A": [{"Ru": -0.39}, {"La": 0.35}], "moment_within_spheres_of_topmost_atoms_μB": [{"Ru": 0.06}, {"Ru": 0.02}], "their_moment_within_spheres_in_the_crystal_μB": [{"Ru": {"least": 0, "greatest": 0.58}}, {"Ru": 0.58}]}, "structure": {"origin_choice": 2, "cell": {"a": 7.69}, "sites": [["La", "8a", 0.125, 0.125, 0.125], ["Ru", "16d", 0.5, 0.5, 0.5]], "relaxed_in": "r²SCAN", "starting_structure": "a measured one from the Crystallography Open Database", "slab": {"atoms": 36, "thickness_A": 11.5, "surface_cell": {"a": 5.37, "b": 11.0, "gamma": 90.0}}}, "ground_state": {"method": "r²SCAN", "program": "dft", "energy_above_hull_meV_per_atom": 62, "magnetic_order": "antiferromagnetic", "kind_of_order_is_decided_in_this_method": false}, "notes_on_the_results": {"notes": ["Relaxing moves La atoms by up to 1.4 Å, so the values are of a face that has rearranged, and may no longer end as it was cut.", "The cut breaks 33.8 La–Ru (3.15 to 3.23 Å), 13.5 Ru–Ru (2.69 to 2.75 Å) and 6.8 La–La (3.30 to 3.41 Å) bonds per nm², for the two new faces together.", "Another cut of this face, which the learned potential puts about as low or lower, wasn't calculated to the end or failed a check.", "The remaining notes are on the crystal's structure and ground state.", "Another structure of this formula, one built by analogy with a form of LaOs₂, in space group P6_3/mmc, lies 25 meV per atom below the crystal.", "The magnetic order is undecided, since the lowest states are too close to rank with confidence. DFT often gives a metal weak moments that the real one lacks, so this one's may not be real.", "In its magnetic order, a distortion strains the crystal by up to 2.2%, which is averaged out in the structure that is given.", "The ground state leaves out spin–orbit coupling, which is strong on Ru, and can change or remove the moments, and with them the order and any gap."]}, "run_times": {"this_property": ["The learned potential PET-OMat, first guess at the structure, which DFT may not use (12 atoms): 11 s on 4 vCPUs (AMD EPYC).", "The learned potential PET-OMat, screening and relaxations of candidate slabs, 3 runs (at most 96 atoms): from 70 s (1 face) to 3.9 min (7 faces) on 16 vCPUs, summing to 6.6 min.", "r²SCAN relaxation in a fixed cell (24 atoms, 49 k-points, spin-polarised, cell with vacuum, 6 steps): 2.4 min on 16 vCPUs (AMD EPYC).", "r²SCAN relaxation in a fixed cell (72 atoms, 16 k-points, spin-polarised, cell with vacuum, 9 steps): 15 min on 32 vCPUs (AMD EPYC).", "r²SCAN single point, 2 runs (spin-polarised, cell with vacuum): 5.4 min (24 atoms, 121 k-points) and 25 min (36 atoms, 55 k-points) on 16 vCPUs (AMD EPYC).", "r²SCAN single point, 3 runs (spin-polarised): from 80 s (12 atoms, 968 k-points) to 5.0 min (24 atoms, 510 k-points) on 16 vCPUs (AMD EPYC), summing to 8.8 min.", "r²SCAN relaxation in a fixed cell, 2 runs (48 atoms, spin-polarised, cell with vacuum): 9.8 min (16 k-points, 8 steps) and 12 min (28 k-points, 9 steps) on 16 vCPUs (AMD EPYC).", "r²SCAN single point, 5 runs (spin-polarised): from 2.9 min (12 atoms, 900 k-points) to 9.3 min (48 atoms, 36 k-points, cell with vacuum) on 16 vCPUs (AMD EPYC), summing to 31 min.", "r²SCAN single point (72 atoms, 30 k-points, spin-polarised, cell with vacuum): 8.2 min on 32 vCPUs (AMD EPYC).", "r²SCAN relaxation in a fixed cell, 3 runs (36 atoms, 28 k-points, spin-polarised, cell with vacuum): from 53 min (10 steps) to 3.5 h (11 steps) on 16 vCPUs (AMD EPYC), summing to 7.2 h.", "Together these used 156 vCPU-hours.", "These runs were for 6 cuts of its faces together."]}}